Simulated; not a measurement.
{"formula": "Ti2V4Si3C3", "space_group": "C2/c", "property": "electric field gradients and quadrupole couplings", "method": {"name": "r²SCAN", "program": "dft", "known_error": "In our tests on 74 crystals, 83 quadrupole couplings of various elements lay typically 10% from the measured ones, and within 25% four times in five, though small ones can be far off."}, "notes": ["The gradients are for atoms at rest. Vzz is the tensor's principal value of largest size. A coupling is the size of eQVzz/h, for the isotope's tabulated quadrupole moment Q (Stone, IAEA, INDC(NDS)-0833, 2021). A site's number counts its element's sites in the structure's order."], "caution": "Some of these results are doubtful; see the notes after them.", "values": {"sites": {"Ti": {"Vzz_1e21_V_per_m2": -0.47, "asymmetry": 0.46, "isotope": "49Ti", "quadrupole_coupling_size_MHz": 2.78, "highest_NQR_line_MHz": 0.583}, "V1": {"Vzz_1e21_V_per_m2": -0.79, "asymmetry": 0.72, "Vzz_axis": "at 67° to its shortest bond (to C)", "isotope": "51V", "quadrupole_coupling_size_MHz": 0.99, "highest_NQR_line_MHz": 0.201}, "V2": {"Vzz_1e21_V_per_m2": -0.87, "asymmetry": 0.46, "Vzz_axis": "at 66° to its shortest bond (to C)", "isotope": "51V", "quadrupole_coupling_size_MHz": 1.09, "highest_NQR_line_MHz": 0.229}, "Si1": {"Vzz_1e21_V_per_m2": -7.22, "asymmetry": 0.04}, "Si2": {"Vzz_1e21_V_per_m2": -7.12, "asymmetry": 0.02}, "C1": {"Vzz_1e21_V_per_m2": 0.31, "asymmetry": 0.33}, "C2": {"Vzz_1e21_V_per_m2": -0.22, "asymmetry": 0.89}}}, "structure": {"cell": {"a": 8.852, "b": 5.118, "c": 12.696, "beta": 103.56}, "sites": [["Ti", "8f", 0.0485, 0.0824, 0.8988], ["V", "8f", 0.1129, 0.4144, 0.0883], ["V", "8f", 0.2216, 0.4176, 0.4116], ["Si", "4e", 0, 0.5395, 0.25], ["Si", "8f", 0.188, 0.1041, 0.2502], ["C", "4c", 0.25, 0.25, 0], ["C", "8f", 0.0838, 0.2514, 0.5]], "relaxed_in": "r²SCAN", "starting_structure": "a calculated one from the Open Quantum Materials Database"}, "ground_state": {"method": "r²SCAN", "program": "dft", "energy_above_hull_meV_per_atom": 56, "magnetic_order": "none"}, "notes_on_the_results": {"notes": ["By Löwdin's projections, V1's d orbitals hold 3.95 electrons, and dxy + dx²−y² − (dxz + dyz)/2 − dz² is −0.03, with z along the axis of Vzz; V2's d orbitals hold 3.95 electrons, and dxy + dx²−y² − (dxz + dyz)/2 − dz² is −0.03, with z along the axis of Vzz. These counts move charge from anions to cations, so they compare only between sites with like neighbours, and to about 0.03 electron. A positive imbalance makes Vzz more positive, but uneven p orbitals, which aren't counted, often outweigh it.", "At Ti, Si1, Si2, C1 and C2, a coarser mesh of k-points may change the gradient by up to a quarter, or by 0.04 × 10²¹ V/m² where it is small.", "Where the asymmetry is near 1, Vzz's sign and axis say little."]}, "run_times": {"this_property": ["r²SCAN single point with electric field gradients, 2 runs (24 atoms): 16 s (300 k-points) and 27 s (672 k-points) on 16 vCPUs (AMD EPYC).", "r²SCAN single point (24 atoms, 300 k-points): 31 s on 16 vCPUs (AMD EPYC).", "Together these used 20 vCPU-minutes."]}}